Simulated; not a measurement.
{"formula": "C6H4Cl2O2", "space_group": "P2_1/c", "property": "spin–orbit splittings at the band edges", "method": {"name": "r²SCAN with spin–orbit coupling", "program": "dft", "known_error": "In our tests on 11 semiconductors with no atom heavier than tellurium, r²SCAN's split-off energies were typically 5% under the measured ones (in Carrier and Wei, arXiv:cond-mat/0403409), while its gaps are usually too narrow, and its spin splittings have had only one test against measurement (Sakano et al., arXiv:1205.3005)."}, "notes": ["The bands, and so the gap, were made self-consistent with spin–orbit coupling, with no atom moved.", "The crystal has an inversion, which with time reversal keeps every level twofold, so no band's spins are split.", "Coordinates of k are in the reciprocal axes of the conventional cell.", "The remaining notes are on the crystal's structure and ground state.", "In a crystal of molecules, the gap in r²SCAN+rVV10 was typically 35 to 45% narrower than by G₀W₀ in our tests."], "values": {"r²SCAN_gap_without_the_coupling_eV": 3.99, "r²SCAN_gap_with_the_coupling_eV": 3.99, "valence_top_at": "near k = (0.5, 0.42, 0)", "conduction_bottom_at": "near k = (0.5, 0.42, 0)", "valence_spin_splitting_meV": 0, "valence_spin_splitting_coefficient_α_eV_Å": 0, "conduction_spin_splitting_meV": 0, "conduction_spin_splitting_coefficient_α_eV_Å": 0}, "structure": {"cell": {"a": 7.187, "b": 9.944, "c": 10.551, "beta": 120.43}, "sites": [["C", "4e", 0.1856, 0.1318, 0.4055], ["C", "4e", 0.1991, 0.0061, 0.3533], ["C", "4e", 0.2307, 0.1453, 0.5491], ["C", "4e", 0.2562, 0.6078, 0.9419], ["C", "4e", 0.2897, 0.0325, 0.6391], ["C", "4e", 0.3024, 0.5934, 0.0872], ["H", "4e", 0.1396, 0.2183, 0.3337], ["H", "4e", 0.2216, 0.2427, 0.5915], ["H", "4e", 0.2825, 0.7394, 0.8143], ["H", "4e", 0.3772, 0.7216, 0.6233], ["O", "4e", 0.2682, 0.7347, 0.9015], ["O", "4e", 0.3603, 0.7029, 0.1755], ["Cl", "4e", 0.1427, 0.5116, 0.674], ["Cl", "4e", 0.3514, 0.0452, 0.8202]], "relaxed_in": "r²SCAN+rVV10", "starting_structure": "a measured one from the Crystallography Open Database"}, "ground_state": {"method": "r²SCAN+rVV10", "program": "dft", "energy_above_hull_meV_per_atom": 238, "magnetic_order": "none"}, "notes_on_the_results": {"notes": ["Without the coupling, neither edge is a threefold level that lies clear of the other bands, so no split-off energy is given.", "The remaining notes are on the crystal's structure and ground state.", "Its volume ends 7% smaller than in the measured structure from which it began. The calculation leaves out thermal and zero-point expansion."]}, "run_times": {"this_property": ["r²SCAN single point, 2 runs (56 atoms): 14 s (20 k-points) and 50 s (60 k-points) on 16 vCPUs (Intel Xeon).", "r²SCAN single point with band energies, 3 runs (56 atoms, 20 k-points): from 22 s (bands at 39 k-points) to 43 s (bands at 70 k-points) on 16 vCPUs (Intel Xeon), summing to 98 s.", "r²SCAN+SOC single point with band energies (56 atoms, 20 k-points, with a search for the band edges over many further k-points): 45 s on 16 vCPUs (Intel Xeon).", "Together these used 55 vCPU-minutes."]}}